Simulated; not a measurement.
{"fragment": "SiHCl3", "formula": "SiHCl3", "face": "NiSi(111)", "about": "Part of a network of reactions for the thermal atomic layer deposition of NiSi on itself. The slab was cut from the crystal at rev-vdW-DF2's lattice (a = 5.156, b = 3.364, c = 5.600 Å), and is 8.2 Å thick, with its lowest 57% of atoms held and Ni and Si outermost. In rev-vdW-DF2 it had the lowest surface energy, by only 1 to 3%, of 39 endings of 9 low-index faces that aren't polar, each in its smallest cell, at chemical potentials midway between those of the film's equilibria with its two neighbouring solids. In rev-vdW-DF2's tests of this slab with Cl, CO and an adatom, a finer k-mesh than the energies' moved an energy of adsorption by up to 0.01 eV (0.8%), a wider cell (where the site was the same) by 0.009 eV (0.7%), and more held layers by 0.03 eV (2.3%), where the percentages are of those energies' mean size.", "method": "Plane-wave PAW DFT. rev-vdW-DF2 made the structures and vibrations, from starts that learned potentials proposed, and r²SCAN+rVV10, optB88-vdW and RPBE are single points on those structures. optB88-vdW is close kin to rev-vdW-DF2, so their agreement shows little, and RPBE has no dispersion, so it binds large fragments too weakly. A star marks what is adsorbed. Each fragment is alone in its cell on a clean face, where a film that grows is crowded and rough. Energies are electronic, with no zero-point energy unless they say so. The slab is Ni42Si48, with its lowest 51 atoms held, in a cell of 1.16 nm² by 27.5 Å, with a dipole correction. Its k-mesh is 2×2 shifted for structures and 3×3 shifted for energies, which are extrapolated from a Gaussian smearing of 0.2 eV. Each energy had a search for lower electronic states. rev-vdW-DF2's also tested for a magnet, and the other methods have spin only where it found one. Free molecules and solids were relaxed in rev-vdW-DF2 too, in cells and meshes of their own, and each method has one cutoff for them and the slab. Atoms count as bonded within 1.22 times the sum of their covalent radii plus 0.1 Å, and hollows of different stacking aren't told apart. Wavenumbers are with the slab held still, so by the reduced mass the stretch of a bond to one of its atoms is too low, by up to about half where that atom is much the lighter.", "search": "The learned potential PET-MAD relaxed 112 starts, which were made by bringing the free molecule down onto the face, so a form that lies behind a barrier isn't among them. It then tried 64 changes to the lowest. Another learned potential relaxed 144 more starts. DFT relaxed 5 of the proposed structures.", "known_errors": ["Against 9 binding energies of H, O and small molecules on Ru, Rh and Ir, derived from measurements, the mean absolute error was 0.33 eV (29% of the mean size) in rev-vdW-DF2, 0.49 (43%) in r²SCAN+rVV10, 0.33 (29%) in optB88-vdW and 0.29 (25%) in RPBE. In rev-vdW-DF2, all of them were too strong. RPBE's error is mostly that of NH₃ and two alkanes, which it binds too weakly or not at all. In rev-vdW-DF2, 7 differences between them of over 0.2 eV (0.61 on average) were 25% off, and 100% had the right sign. So rev-vdW-DF2 missed our pass mark (0.2 eV and 25%, with differences under 50% off and 85% right in sign). Trends between faces are barely tested. No measured case had a halogen, a precursor or a large ligand, or was on Mo or a compound.", "A random 75 early fragments were searched again, about three times as hard and from another seed. In rev-vdW-DF2 that found a state over 0.1 eV lower (3% of a mean formation energy) in 6 of them, by at most 0.8 eV. The larger ones among them had had about 50 to 65 starts on PET-MAD, where later ones have 112."], "adsorption_energy_eV": {"reaction": "SiHCl3(g) → SiHCl3*", "rev-vdW-DF2": -0.4, "r²SCAN+rVV10": -0.42, "optB88-vdW": -0.5, "RPBE": 0.21, "range": "0.71 eV, 186% of their mean size (0.10 eV without RPBE)", "signs": "differ, but only by RPBE's"}, "formation_energy_eV": {"reaction": "3 HCl(g) + SiH4(g) → SiHCl3* + 3 H2(g)", "rev-vdW-DF2": -2.82, "r²SCAN+rVV10": -2.96, "optB88-vdW": -2.99, "RPBE": -1.93, "range": "1.06 eV, 40% of their mean size (0.17 eV without RPBE)", "signs": "agree"}, "desorption": {"about": "Whole, by detailed balance with an ideal gas, assuming that every collision sticks with no barrier, on 15 sites a nm². It may react sooner. The adsorbate's atoms vibrate harmonically on a rigid slab, with imaginary modes and those under 50 cm⁻¹ raised to that, which understates the entropy of what is loosely bound.", "°C": [200, 300, 400], "rev-vdW-DF2_zero_point_change_on_adsorbing_eV": 0.01, "free_energy_of_adsorption_at_10_Pa_eV": {"rev-vdW-DF2": [0.78, 1.02, 1.25], "r²SCAN+rVV10": [0.76, 1.0, 1.23], "optB88-vdW": [0.69, 0.92, 1.15]}, "log10_rate_constant_per_s": {"rev-vdW-DF2": [12.2, 12.7, 13.1], "r²SCAN+rVV10": [12.0, 12.6, 12.9], "optB88-vdW": [11.2, 11.9, 12.4], "range": [1.0, 0.8, 0.7]}, "unbound_at_this_structure_or_too_weakly_bound_for_a_rate_in": ["RPBE"]}, "in_rev-vdW-DF2": {"bonded": "no bond to the slab", "bonds_to_the_slab_Å": "none, and the nearest contact is 3.01 Å", "own_bonds_Å": {"Cl1–Si2": 2.05, "Si2–H3": 1.48, "Si2–Cl4": 2.05, "Si2–Cl5": 2.04}, "bader_charge_e": -0.05, "bader_charges_e": {"Cl1": -0.74, "Si2": 2.79, "H3": -0.62, "Cl4": -0.74, "Cl5": -0.73}, "work_function_eV": {"clean": 4.92, "with_it": 4.89}, "largest_move_of_a_slab_atom_Å": 0.02, "wavenumbers_cm-1": "14 16 22 31 39 40 165 166 235 460 550 571 748 761 2210", "structure_Å": "Cl1 0.00 0.00 3.00; Si2 -1.22 1.58 3.48; H3 -2.49 1.46 2.75; Cl4 -0.28 3.32 2.94; Cl5 -1.55 1.59 5.50"}, "run_times": ["a search for a fragment's poses with the learned potential PET-MAD (95 atoms): 574 s on 16 vCPUs (AMD EPYC).", "relaxations with a learned potential, and not DFT (95 atoms): 22 s on one shared H100.", "rev-vdW-DF2 relaxation of a slab, 6 runs (90 to 95 atoms): 40 to 383 s each on 16 vCPUs (AMD EPYC).", "rev-vdW-DF2 single point on a slab, with a search for lower electronic states, 3 runs (90 to 95 atoms): 25 to 401 s each on 16 vCPUs (AMD EPYC).", "r²SCAN+rVV10 single point on a slab, with a search for lower electronic states, 2 runs (90 to 95 atoms): 171 to 226 s each on 16 vCPUs (AMD EPYC).", "optB88-vdW single point on a slab, with a search for lower electronic states, 2 runs (90 to 95 atoms): 38 to 66 s each on 16 vCPUs (AMD EPYC).", "RPBE single point on a slab, with a search for lower electronic states, 2 runs (90 to 95 atoms): 40 to 57 s each on 16 vCPUs (AMD EPYC).", "rev-vdW-DF2 force constants of an adsorbate by finite differences in the DFT code (95 atoms): 499 s on 16 vCPUs (AMD EPYC)."]}